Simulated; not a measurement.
{"formula": "MnFeS3", "space_group": "P2_1/m", "property": "band gap", "method": {"name": "HSE06, without phonons or spin–orbit coupling", "program": "dft", "known_error": "In our tests on 44 magnetic insulators of 3d metals, HSE06 missed the measured gap, mostly an edge of absorption, by 0.7 eV on average, and was usually too wide."}, "notes": ["Whether the gap is direct is judged in the zone of the magnetic cell, which is twice as large as the crystal's primitive cell and folds its bands.", "HSE06 can open a false gap in a magnetic chalcogenide, pnictide or intermetallic compound of V, Cr, Fe, Co or Ni that is really a metal, or make a real gap far too wide: in one of our tests three times the measured one.", "The remaining notes are on the crystal's structure and ground state.", "r²SCAN's large moments can open a gap in a chalcogenide or pnictide of Fe, Co or Ni that is really a metal, as FeSe is, though a real gap may also be over twice as wide.", "r²SCAN can choose the wrong magnetic order, or give one to a crystal that really has none."], "structure": {"cell": {"a": 6.081, "b": 3.4, "c": 8.438, "beta": 100.87}, "sites": [["Mn", "2e", 0.1247, 0.25, 0.1644], ["Fe", "2e", 0.3006, 0.25, 0.5203], ["S", "2e", 0.5097, 0.25, 0.318], ["S", "2e", 0.7714, 0.25, -0.0009], ["S", "2e", 0.9642, 0.25, 0.6559]], "relaxed_in": "r²SCAN", "starting_structure": "a calculated one from the Alexandria database"}, "values": {"band_gap_eV": 0.13, "gap_type": "indirect", "least_direct_gap_eV": 0.35}, "ground_state": {"method": "r²SCAN", "program": "dft", "energy_above_hull_meV_per_atom": 122, "band_gap_eV": 0.1, "magnetic_order": "antiferromagnetic"}, "run_times": {"this_property": ["HSE06 single point with band energies, 4 runs (20 atoms, 30 k-points, spin-polarised): from 1.8 min (bands at 16 k-points) to 2.1 min (bands at 17 k-points) on 16 vCPUs (Intel Xeon), summing to 8.0 min.", "PBEsol+U single point, 6 runs (20 atoms, 15 k-points, spin-polarised): 13 to 33 s each on 4 vCPUs (Intel Xeon), summing to 2.0 min.", "PBEsol+U search for the lowest filling of the orbitals (20 atoms, 15 k-points, spin-polarised, light settings): 1.8 min on 4 vCPUs (Intel Xeon).", "Together these used 2.4 vCPU-hours."]}}